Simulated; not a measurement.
{"property": "binding of a point defect to a dislocation", "host": "GaSb", "host_structure": "zinc-blende", "dislocation": "90° Shockley partial", "burgers_vector": "1/6⟨112⟩, 2.50 Å long", "line": "⟨110⟩", "glide_plane": "{111}", "core": "Ga core", "form": "glide set, with the double-period reconstruction", "defect": "Bi in place of Sb", "series": ["Substitutes for Sb, and its vacancy, at the 90° Shockley partial (Ga core; double period) in GaSb, by defect", "Bi in place of Sb at the dislocations of GaSb, by dislocation"], "definition": "The defect's energy in the perfect crystal less that at its best place found at the core, each over the same cell without it, so that a positive value means attraction. The defect is defined by the atoms added and removed, and may take any shape. The main value has the Fermi level at the middle of each method's own gap, and on each side the charge that HSE06 makes stable there, among those found. The cores' own bands keep their filling.", "cell": "A periodic cell of 576 atoms, 17.3 Å long along the line, has two straight dislocations of opposite sign, joined by a ribbon of intrinsic stacking fault. Each lies 21 Å from the nearest other, and the cell was strained to cancel its mean stress, except along the line. The two cores are chemically unlike, and can carry opposite charges, which shifts each one's electrostatic potential. One dislocation takes the defect.", "method": "Plane-wave PAW DFT in our DFT code, at 0 K, with no vibrations or spin–orbit coupling. Every run has a cutoff of 330 eV (the middle of its fade, and below the program's default for many elements), with our DFT code's larger frozen core for Sb, and Gaussian smearing of 0.01 eV. r²SCAN relaxed the structures, at its own lattice. The values in HSE06 and a dielectric-dependent r²SCAN hybrid (6.4% exact exchange, which is 1/ε∞ in r²SCAN) are single points on those. Each supercell's energy follows our DFT code's search for lower electronic states, magnetic ones included. The reference is a perfect supercell of 576 atoms with the same length along the line. Forces are under 0.02 eV/Å, at the k-point (¼, ¼, ¼). Charged cells have Kumagai and Oba's correction, with r²SCAN's static permittivity (a mean of 16.8), and the two cells are aligned by the potential at the atoms farthest from the cores. A charge counts only where our own test finds its carriers bound to the defect, and not spread through the cell or along a core. A carrier that only a hybrid's own relaxation would trap is missed.", "search": "At the core the learned potential PET-MAD made 64 relaxations, from unlike sites and from random leaps. At each charge of the main search another learned potential relaxed 44 starts. DFT relaxed 21 structures: the lowest of those and some sites picked for their strain or bonding, and at other charges its own lowest and some with a bond opened. The perfect crystal was searched likewise, with 3 in DFT.", "known_errors": "This kind of calculation missed its small check against measurements. In Si, r²SCAN binds neutral O 44% and neutral B 90% more strongly than measured, and neutral Au 53% more weakly, though measurements average over sites. A weaker check of sites, mostly against images of nitride alloys, passed with 9 of 10: in eight cases in GaN, AlN and diamond (four from one experiment) r²SCAN puts the solute on the observed side of the core, as its size alone would, and in GaN it picks the dislocation that gathers more Al, but not the one that gathers more Mg. Binding energies in other hosts, and the charge levels, are unchecked. In 15 repeats, a cell with 1.8 times the atoms changed r²SCAN's binding by 0.025 eV (3%) on average, and by up to 0.08 eV (20%) for a charged dopant in GaAs. In 5, a longer line changed it by 0.016 eV (1%) on average. In 29 random cases, two searches from different seeds, one twice as wide and neither with exchanges of atoms, gave main values within 0.05 eV in 25. For a vacancy and an interstitial in SiC they differed by 0.6 and 0.7 eV (19 and 66%). In 6 cases the energy at some charge differed by over 0.1 eV, so the other charges and the levels are less sure. On 67 bindings in 14 semiconductors, r²SCAN in VASP differed by 0.024 eV (2%) on average, and at most by 0.18 eV (43%), for Cu in InP. That leaves out five in which VASP ended in another spin state, and those in which it gave no value. In 58 tests of r²SCAN, PBEsol and RPBE on small cells, these settings gave forces within 0.5% of those at 600 eV with the default cores.", "doubts": ["Some of these results are doubtful; see the notes after them."], "charge": {"at_the_core": 0, "in_the_perfect_crystal": 0}, "binding_energy_eV": {"r²SCAN": 0.15, "HSE06": 0.14, "dielectric-dependent r²SCAN hybrid": 0.15}, "agreement": "All find attraction. They span 0.01 eV, or 7% of their mean size.", "by_charge": {"+2": {"r²SCAN at the core": "4 Ga at 2.68–2.97 Å, 0.0 μB, but not stable while the clean core is neutral, so the core itself may hold these carriers", "r²SCAN in the perfect crystal": "leaves holes in a band"}, "0": {"r²SCAN at the core": "4 Ga at 2.75–2.86 Å, 0.0 μB", "r²SCAN in the perfect crystal": "4 Ga at 2.72 Å, 0.0 μB", "binding_eV": {"r²SCAN": 0.15, "HSE06": 0.14}}, "−1": {"r²SCAN at the core": "probably leaves carriers on the other dislocation", "r²SCAN in the perfect crystal": "not calculated"}, "−2": {"r²SCAN at the core": "probably leaves carriers on the other dislocation", "r²SCAN in the perfect crystal": "leaves electrons in a band"}}, "charge_levels": {"about": "Transitions between the charges that count, in eV above the perfect crystal's valence edge, so with no shallow, hydrogen-like ones. HSE06 has only the charges that r²SCAN makes stable, or nearly so, in or near its gap, at the core or in the crystal. The core's are given only within the window in which the clean core stays neutral, as judged by the clean array's bands and by opening a bond to trap two carriers.", "r²SCAN": {"crystal's_gap": 0.42, "in_the_perfect_crystal": "none found", "window": [0.07, 0.37], "at_the_core": "none found", "binding_eV_with_the_Fermi_level_at_the_window's_ends": [0.15, 0.15]}, "HSE06": {"crystal's_gap": 0.78, "in_the_perfect_crystal": "none found", "window": [0.1, 0.68], "at_the_core": "none found", "binding_eV_with_the_Fermi_level_at_the_window's_ends": [0.14, 0.14]}}, "by_place": {"about": "r²SCAN's binding at each unlike place that it relaxed, with the charge 0 there and in the perfect crystal.", "columns": ["x from the core's middle (Å)", "y", "the clean site's volume (% over the crystal's)", "nearest atoms", "binding (eV)"], "rows": [[-2.5, -4.1, 6.9, "4 Ga at 2.75–2.86 Å", 0.15], [1.3, -4.2, 4.3, "4 Ga at 2.72–2.82 Å", 0.12], [1.3, -4.2, 5.1, "4 Ga at 2.74–2.80 Å", 0.1], [0.7, -0.7, 2.6, "4 Ga at 2.70–2.81 Å", 0.06], [12.4, 9.9, 0.2, "4 Ga at 2.72 Å", 0.0, "between the dislocations"], [3.6, 2.9, -3.3, "4 Ga at 2.67–2.71 Å", -0.06]]}, "structures_in_r²SCAN": {"about": "Of the main states. Atoms are given in Å from the guest, with z along the line, and at the core y normal to {111}. The crystal's nearest neighbours are 2.66 Å apart. A Löwdin charge depends on its basis, and suits only a comparison of the two places.", "clean_core": {"period_ang": 8.67, "in_8.67_ang_of_line": {"rings_of_3_4_5_or_7_atoms": {"5": 4, "7": 8}, "atoms_without_their_four_usual_neighbours": {"Ga bonded to 1 Ga and 3 Sb": 4}}, "shortest_and_longest_bonds_ang": {"Ga–Sb": [2.61, 2.79], "Ga–Ga": [2.49, 2.5]}, "least_and_greatest_bond_angle_deg": [91, 135]}, "at_the_core": {"ang_from_the_core's_middle": 4.8, "side": "away from the extra half-plane (stretched)", "clean_site's_Voronoi_volume_percent_over_the_crystal's": 6.9, "clean_site's_neighbours": {"Ga": 4}, "electron's_potential_energy_at_the_clean_site_over_the_far_atoms'_eV": 0.03, "nearest_atoms": "4 Ga at 2.75–2.86 Å", "ang_off_its_site": 0.03, "host_atoms_that_moved_over_0.3_bonds": 0, "Lowdin_charge_e": 0.22, "moment_added_to_the_cell_muB": 0.0, "atoms": ["Bi 0.00 0.00 0.00", "Ga -1.50 0.76 -2.17", "Ga -0.05 -2.78 -0.01", "Ga -1.55 0.74 2.19", "Ga 2.73 0.82 -0.14", "Sb -1.77 3.42 -1.96", "Sb -0.22 -0.19 4.34", "Sb 3.80 -0.09 2.13", "Sb -0.22 -0.19 -4.36", "Sb 1.20 -3.72 2.16", "Sb 1.21 -3.71 -2.19", "Ga -0.65 4.42 0.32", "Sb 3.81 -0.09 -2.38", "Sb -2.58 -3.72 -0.01", "Sb -4.00 -0.20 -2.18", "Sb -2.11 3.35 2.26", "Sb -4.03 -0.24 2.15", "Sb 3.26 3.41 -0.50"]}, "in_the_perfect_crystal": {"nearest_atoms": "4 Ga at 2.72 Å", "ang_off_its_site": 0.0, "host_atoms_that_moved_over_0.3_bonds": 0, "Lowdin_charge_e": 0.23, "moment_added_to_the_cell_muB": 0.0, "relaxation_volume_from_the_cell's_pressure_ang3": 5.8, "atoms": ["Bi 0.00 0.00 0.00", "Ga -1.28 0.91 -2.22", "Ga -1.28 0.91 2.22", "Ga 0.00 -2.72 0.00", "Ga 2.56 0.91 0.00", "Sb 0.00 0.00 4.35", "Sb 0.00 0.00 -4.35", "Sb 1.26 -3.56 2.18", "Sb 3.77 0.00 2.18", "Sb 1.26 -3.56 -2.18", "Sb -2.52 -3.56 0.00", "Sb -1.26 3.56 -2.18", "Sb -1.26 3.56 2.18", "Sb 2.51 3.56 0.00", "Sb -3.77 0.00 2.18", "Sb -3.77 0.00 -2.18", "Sb 3.77 0.00 -2.18"]}}, "notes_on_the_results": {"doubts": ["Our DFT code warned of gap_may_close in HSE06 and the dielectric-dependent r²SCAN hybrid."]}, "run_times": ["r²SCAN relaxation of the host alone in the dipole's cell, with a search for lower electronic states, in our DFT code (576 atoms): 64 s on one H100.", "a search of a defect's sites and shapes, with the learned potential PET-MAD, 2 runs (576 atoms): 223 to 328 s each on 16 vCPUs (AMD EPYC).", "r²SCAN relaxation of the defect in the dipole's cell, with a search for lower electronic states, in our DFT code, 21 runs (576 atoms): 60 to 977 s each on one H100.", "relaxations with a learned potential, and not DFT, 7 runs (576 atoms): 4 to 10 s each on one shared H100.", "r²SCAN relaxation of the host after the guest has left, in the dipole's cell, with a search for lower electronic states, in our DFT code (576 atoms): 83 s on one H100.", "HSE06 single point of the defect in the dipole's cell, with a search for lower electronic states, in our DFT code, 2 runs (576 atoms): 144 to 146 s each on one H100.", "HSE06 single point of the host alone in the dipole's cell, with a search for lower electronic states, in our DFT code (576 atoms): 132 s on one H100.", "r²SCAN relaxation of carriers that the clean core traps, in the dipole's cell, with a search for lower electronic states, in our DFT code, 2 runs (576 atoms): 65 to 146 s each on one H100.", "HSE06 single point of carriers that the clean core traps, in the dipole's cell, with a search for lower electronic states, in our DFT code (576 atoms): 147 s on one H100.", "dielectric-dependent r²SCAN hybrid single point of the defect in the dipole's cell, with a search for lower electronic states, in our DFT code (576 atoms): 178 s on one H100.", "dielectric-dependent r²SCAN hybrid single point of the host alone in the dipole's cell, with a search for lower electronic states, in our DFT code (576 atoms): 180 s on one H100.", "r²SCAN relaxation of the host alone in the perfect supercell, with a search for lower electronic states, in our DFT code (576 atoms): 57 s on one H100.", "r²SCAN relaxation of the defect in the perfect supercell, with a search for lower electronic states, in our DFT code, 3 runs (576 atoms): 60 to 85 s each on one H100.", "HSE06 single point of the defect in the perfect supercell, with a search for lower electronic states, in our DFT code (576 atoms): 145 s on one H100.", "HSE06 single point of the host alone in the perfect supercell, with a search for lower electronic states, in our DFT code (576 atoms): 136 s on one H100.", "dielectric-dependent r²SCAN hybrid single point of the defect in the perfect supercell, with a search for lower electronic states, in our DFT code (576 atoms): 179 s on one H100.", "dielectric-dependent r²SCAN hybrid single point of the host alone in the perfect supercell, with a search for lower electronic states, in our DFT code (576 atoms): 161 s on one H100."]}